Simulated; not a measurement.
{"formula": "C11H9F2N5OS", "space_group": "P-1", "property": "Bader charges", "method": {"name": "r²SCAN+rVV10, with Bader's analysis of the density", "program": "our DFT code", "known_error": "In our tests on over 100 crystals, our DFT code's and VASP's mean charges of an element differed by 0.01 e in the median, and by about 0.3 e at most, in perchlorates, where our DFT code's match a calculation with all the electrons."}, "notes": ["Sites are numbered by element in the order of the structure's list, and are given only where an element's atoms differ by 0.05 e or more.", "A Bader charge is not an oxidation state: in a salt it's usually smaller, and in an alloy it also counts how the atoms share the space.", "Our own script averages the atoms' charges, and gives any maximum of the density on a bond between two like atoms of a non-metal or metalloid to those atoms."], "caution": "The crystal's structure or ground state is in some doubt; see the notes after the results.", "values": {"mean_charges_e": {"C": 0.44, "H": 0.23, "O": -1.21, "N": -0.88, "S": 0.04, "F": -0.69}, "charges_of_unlike_sites_e": {"C1": 1.38, "C2": 0.57, "C3": 0.74, "C4": 0.01, "C5": 0.65, "C6": 0.43, "C7": 0.03, "C8": -0.01, "C9": 0.5, "C10": 0.5, "C11": 0.08, "H1": 0.48, "H2": 0.11, "H3": 0.5, "H4": 0.5, "H5": 0.06, "H6": 0.11, "H7": 0.06, "H8": 0.07, "H9": 0.17, "N1": -0.64, "N2": -1.3, "N3": -0.93, "N4": -0.77, "N5": -0.75}, "mean_basin_volumes_Å3": {"C": 9.0, "H": 5.0, "O": 16.8, "N": 13.6, "S": 31.1, "F": 15.3}}, "structure": {"cell": {"a": 7.837, "b": 8.25, "c": 9.718, "alpha": 103.53, "beta": 98.15, "gamma": 100}, "sites": [["C", "2i", 0.0129, 0.0859, 0.2527], ["C", "2i", 0.0614, 0.0856, 0.7427], ["C", "2i", 0.0777, 0.75, 0.9208], ["C", "2i", 0.1933, 0.642, 0.4966], ["C", "2i", 0.2086, 0.1504, 0.861], ["C", "2i", 0.239, 0.818, 0.5158], ["C", "2i", 0.2945, 0.5637, 0.5786], ["C", "2i", 0.3269, 0.3205, 0.8995], ["C", "2i", 0.3852, 0.9125, 0.6209], ["C", "2i", 0.4391, 0.6643, 0.6803], ["C", "2i", 0.486, 0.8401, 0.7072], ["H", "2i", 0.0839, 0.4839, 0.1154], ["H", "2i", 0.0802, 0.5683, 0.4153], ["H", "2i", 0.1443, 0.3595, 0.2311], ["H", "2i", 0.2027, 0.0284, 0.4378], ["H", "2i", 0.2528, 0.4216, 0.9211], ["H", "2i", 0.2631, 0.4267, 0.5625], ["H", "2i", 0.3919, 0.3368, 0.8101], ["H", "2i", 0.4271, 0.3353, 0.9937], ["H", "2i", 0.4047, 0.0827, 0.2087], ["O", "2i", 0.1401, 0.1905, 0.3357], ["N", "2i", 0.003, 0.8272, 0.3417], ["N", "2i", 0.0566, 0.3774, 0.1516], ["N", "2i", 0.0928, 0.893, 0.8669], ["N", "2i", 0.1489, 0.904, 0.4329], ["N", "2i", 0.2258, 0.0391, 0.9349], ["S", "2i", 0.2203, 0.7442, 0.0638], ["F", "2i", 0.4294, 0.0818, 0.6345], ["F", "2i", 0.4583, 0.4129, 0.2447]], "relaxed_in": "r²SCAN+rVV10", "starting_structure": "a measured one from the Crystallography Open Database"}, "ground_state": {"method": "r²SCAN+rVV10", "program": "our DFT code", "energy_above_hull_meV_per_atom": 320, "magnetic_order": "none"}, "notes_on_the_results": {"notes": ["The remaining notes are on the crystal's structure and ground state.", "In our tests on crystals of molecules, so narrow a gap in r²SCAN+rVV10 was typically 25 to 40% narrower than HSE06's, which may itself be too narrow."]}, "run_times": {"this_property": ["Our DFT code, r²SCAN+rVV10 single point with Bader charges (58 atoms, 80 k-points): 49 s on 16 vCPUs (Intel Xeon)."]}}